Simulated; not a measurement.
{"title": "Selective deposition: H₂ [hydrogen] on what Ru(dmpd)₂ [bis(2,4-dimethylpentadienyl)ruthenium] leaves on Si(100)-(2×1), with one H on each dimer atom", "notation": "A star marks what is bound to the surface. dmpd is 2,4-dimethylpentadienyl. Where an atom is called the face's, it may be the fragment's.", "series": [{"series": "Selective deposition: H₂ [hydrogen] on what Ru(dmpd)₂ [bis(2,4-dimethylpentadienyl)ruthenium] leaves on each surface", "what_changes": "the surface"}, {"series": "Selective deposition: H₂ [hydrogen] on what each precursor leaves on Si(100)-(2×1), with one H on each dimer atom", "what_changes": "the precursor"}, {"series": "Selective deposition: each co-reactant on what Ru(dmpd)₂ [bis(2,4-dimethylpentadienyl)ruthenium] leaves on Si(100)-(2×1), with one H on each dimer atom", "what_changes": "the co-reactant"}], "method": {"slab": "The slab was cut from the bulk crystal, with 7 atomic layers and an H-capped back. The lowest 2 layers and their H are held. It carries the product of the fastest first reaction that was found, Si–H* + Ru(dmpd)₂ → Si–Ru(dmpd)* + Hdmpd, with further changes of bonds. For this record DFT relaxed all but the 32 held atoms of the slab's 98 (RuSi₅₆C₇H₃₄), in a periodic cell of 10.87 by 10.87 Å at 90° (1.18 nm²) that is 30 Å high.", "dft": "Plane-wave PAW DFT, with a cutoff of 510 eV (around which the plane waves fade out), a 2×2 mesh of k-points shifted from Γ by 0.5 and 0.5 of a step, Gaussian smearing of 0.01 eV and a dipole correction. Each gas is one molecule in a box, at the same cutoff. Structures were converged on r²SCAN+rVV10's own forces, to 0.03 eV/Å unless a doubt says otherwise, by our optimiser, in which a learned potential only chooses the next point. Each energy is then a single point with a search for lower electronic states, magnetic ones included. The values in HSE06-D3(BJ), optB88-vdW and rev-vdW-DF2 are such single points on r²SCAN+rVV10's structures, and not those methods' own minima or saddles. ωB97M-V was run only where r²SCAN+rVV10 gives the slab a gap of over 1.2 eV in all the states concerned.", "search_for_poses": "The bound state is the lowest unreacted one that the searches for reactions met, so only places near the reacting sites were tried.", "search_for_reactions": "The sorts of reaction were chosen by rule, from the molecule's groups and the face's sites. Each was searched with the potential PET-MAD (PET-MAD-S 1.6, learned from r²SCAN without spin), with D3(BJ) added, from many docked starts at a few sites of each kind, by climbing from half-made bonds and by driving them. A second search with a learned potential proposed further paths. DFT followed the likeliest paths of the likeliest sorts, going by their tops and by how firmly their products are held. A product is its own path's, and a lower one may lie at another site. A saddle has a negative curvature in DFT, and was followed down on both sides. No barrier was searched for between the gas, the bound state and a path's own start. A lower path, or another reaction altogether, may exist.", "warnings": "The optimiser's points go through the program's interface for dynamics, which can warn of a trajectory's energy whenever the search jumps to an unrelated structure. A real change of electronic state at a given structure shows against its single point, and is then listed as a doubt.", "states": "All of these are r²SCAN+rVV10's, unless a key names another method. An atom's number is its place in the cell, and a bonded neighbour is any atom within about 1.3 times the sum of the covalent radii, which at a saddle can be a mere contact. Energies count from the surface before the step, with any arriving gas far away. An imaginary wavenumber is from DFT's curvature along a direction that the optimiser's model gave, so its size is a lower limit. Bader's charges are left out where their basins were doubtful, and on a slab with covalent bonds between like atoms, where their signs can mislead. Löwdin's are on another scale, and are too positive by the electrons that their orbitals miss, as their mean shows. A slab's gap and edges are those of the whole thin slab at its k-points, surface states and underside included, so they aren't the material's own. Those points omit Γ, so they can overstate even the slab's gap, and serve only to compare states. Where a molecule has no bound empty level, its LUMO is a state of its box. The dipole is the whole cell's, and is positive where its positive end is on top. Lists of vibrations hold the other atoms still, and so can give a smaller imaginary one. Positions are those of the molecule and the atoms that hold it, with the vacuum along +z."}, "known_errors": ["This method's transition states missed our check against measurements: r²SCAN+rVV10 put 18 of 19, mostly of small molecules on silicon and metals, lower against the gas than experiments do, and was off by 0.38 eV on average (76% of their mean size, or 3.7 decades in a rate at 250 °C), and rev-vdW-DF2 by 0.30 eV (59%). A second check judged r²SCAN+rVV10's mean errors by pass marks that we fixed beforehand. Its measurements are mostly of small molecules, and its desorptions mostly of weakly bound ones, near 200 K. The 55 free-energy barriers to desorption from metals were 22% off, mostly too high, which passes, but is no better than guessing one value for all (rev-vdW-DF2 was 30% off, mostly too low, and misses). Without Au and Ag r²SCAN+rVV10's error is 32%, which would miss. The 31 on bare oxides and graphite were 18% off, which passes (rev-vdW-DF2 was 29% off, and misses). The 20 prefactors of desorption were 1.5 decades off, mostly too high, which only just passes, but is no better than guessing one value for all. The 16 free-energy barriers to a first reaction on metals were 26% off, mostly too low, which misses (rev-vdW-DF2 was 26% off, mostly too low, and misses). The 14 free-energy barriers to a layer's decomposition on metals were 51% off, mostly too high, which misses, and is no better than guessing one value for all (rev-vdW-DF2 was 50% off, and misses). The worst was four times too high, in a perfect layer that left its fragments no free site, and 3 more layers gave no value. The 10 chances that a precursor reacts at a collision were 4.2 decades off, too high in 8, which misses, and is no better than guessing one value for all (rev-vdW-DF2 was 4.0 decades off, too high in 8, and misses). About half of those references are our estimates from the dose that saturates a face, whereas the calculation is for its best site. The 12 chances that H₂ or CH₄ reacts at a collision with a metal were 1.6 decades off, too high in 12, which passes (rev-vdW-DF2 was 1.0 decades off, too high in 10, and passes). The 43 full layers' densities were 27% off, which misses. On metals the outcome was right for 42 of 43 molecules that react on heating, and 18 of 27 that leave whole, which misses. Another 5 of its slowest cases hadn't ended. No rate was checked for a precursor of Mo, Ru or Hf, on a native oxide, or for any precursor on a layer.", "In r²SCAN+rVV10, 39 bound states moved by 0.02 eV on average (1% of the binding), and by 0.2 eV at most. The tops of 34 fastest reactions moved by 0.11 eV (11% of the barrier): four were lower by 0.1 to 0.5 eV, and three were higher, the worst by 0.8 and 1.2 eV. Once a slower reaction's top fell by 0.5 eV, which made it the fastest. Both searches share their potentials and their rules for sites, so they can miss the same path.", "Outside the rates, energies are electronic ones, extrapolated to no smearing, with no zero-point, thermal or entropy terms and no spin–orbit coupling. They hold for this slab and coverage, and the slab's size wasn't varied for this case.", "The face is one ideal slab, without steps, defects or impurities other than any that its description names, and it carries one such molecule in each cell.", "These are calculated steps on ideal slabs, and no forecast of whether or where a film grows, even where the methods agree. A rule that we built on such steps called 22 of 50 published cases of selective deposition rightly (44%), where always saying “no selectivity” gets 25.", "Our H-terminated Si(100) is taken to keep all its H, but a dimer's loss of H₂ costs only 2.2 eV on average in r²SCAN+rVV10. So a hot face has some bare dimers, whose reactions are left out, and can outweigh those that are given."], "doubts": ["This is the flat monohydride, whereas a wafer that was last cleaned in HF is rougher and richer in H.", "The fragment is taken as given. By r²SCAN+rVV10 at 250 °C and 10 Pa it forms at 10^-7.8 s⁻¹ for each site. That first reaction has doubts of its own.", "Some of these results are doubtful; see the notes after them."], "binding": {"value": {"quantity": "adsorption energy, which is negative where it binds. With its sign turned it's the barrier to desorption, if none lies in the way of adsorption", "eV": {"r²SCAN+rVV10": -0.13, "HSE06-D3(BJ)": -0.19, "optB88-vdW": -0.11, "rev-vdW-DF2": -0.07}, "agreement": "The slab's 4 methods with dispersion agree on the sign, and span 0.12 eV, or 92% of r²SCAN+rVV10's value."}, "held_by": "2 bonds between its H and the face's Ru", "shortest_distances_Å": {"its H to the face's Ru": 1.81}, "its_most_stretched_bond": "H–H, by 13%", "states": {"the surface alone": {"bonded_neighbours_Å": {"Ru80": "H79 1.60, C84 2.22, C82 2.22, C85 2.23, C81 2.27, C87 2.27, Si49 2.36, Si56 2.36, Si48 2.50"}, "loewdin_charges_e": {"Ru80": 0.52, "mean of all atoms": 0.04}, "gap_eV": {"r²SCAN+rVV10": 1.28, "HSE06-D3(BJ)": 1.7}, "band_edges_from_the_vacuum_eV": {"r²SCAN+rVV10": {"highest_filled": -4.55, "lowest_empty": -3.27}, "HSE06-D3(BJ)": {"highest_filled": -4.76, "lowest_empty": -3.06}}, "dipole_e_Å": 0.45}, "the free molecule": {"bonded_neighbours_Å": {"H99": "H100 0.74", "H100": "H99 0.74"}, "loewdin_charges_e": {"H99": 0.04, "H100": 0.04, "mean of all atoms": 0.04}, "homo_lumo_gap_eV": {"r²SCAN+rVV10": 10.91, "HSE06-D3(BJ)": 11.49}}, "the bound molecule": {"bonded_neighbours_Å": {"Ru80": "H79 1.59, H100 1.81, H99 1.82, C85 2.21, C84 2.26, C87 2.28, Si49 2.35, Si56 2.36, Si48 2.50", "H99": "H100 0.83, Ru80 1.82", "H100": "H99 0.83, Ru80 1.81"}, "loewdin_charges_e": {"Ru80": 0.4, "H99": 0.03, "H100": 0.03, "mean of all atoms": 0.04}, "gap_eV": {"r²SCAN+rVV10": 1.24, "HSE06-D3(BJ)": 1.65}, "dipole_e_Å": 0.32}}, "vibrations": {"method": "r²SCAN+rVV10, harmonic, with imaginary wavenumbers written as negative", "moving_atoms": "H2", "zero_point_energy_less_the_reactants_eV": 0.17, "wavenumbers_per_cm": [3081, 1536, 940, 603, 531, 401]}, "positions_Å": "Ru80 1.35 4.11 16.14; H99 -0.11 5.15 15.87; H100 0.51 5.70 15.96"}, "reactions": [{"sort": "transfer of its hydrogen to the fragment's dmpd", "equation": "RuH(dmpd)* + H₂ → RuH₂* + Hdmpd", "reacting_bonds": {"where_the_path's_search_began": "at the grafted Ru, with the molecule's hydrogen going straight to the dmpd", "bonds_to_form": ["H100–C87", "Ru80–H99"], "bonds_to_break": ["H99–H100"], "bonds_free_to_break_or_stay": ["Ru80–C81", "Ru80–C82", "Ru80–C84", "Ru80–C85", "Ru80–C87"]}, "outcome": "Three saddles were found on the path.", "doubts": ["Some of these results are doubtful; see the notes after them."], "clusters": "A value “on a cluster” is the slab's in HSE06-D3(BJ), plus the named method's less HSE06-D3(BJ)'s on C7H28RuSi9, which is cut from each structure around the reacting atoms, with H on its 12 cut bonds. A gas is its own cluster. Those runs are the DFT code's, all-electron and scalar-relativistic, with the functionals in x2c-TZVPPall with added diffuse functions, and with no counterpoise correction. Whatever the cluster leaves out, such as most of a molecule's binding by dispersion, stays the hybrid's. As a test of the cut, the change from r²SCAN+rVV10 to HSE06-D3(BJ) in the barrier differs by 0.00 eV between cluster and slab, or 1% of that value.", "values": [{"quantity": "barrier, from the bound molecule to the highest saddle", "eV": {"r²SCAN+rVV10": 1.07, "HSE06-D3(BJ)": 1.16, "optB88-vdW": 0.98, "rev-vdW-DF2": 0.98}, "agreement": "The slab's 4 methods with dispersion span 0.18 eV, or 17% of r²SCAN+rVV10's value."}, {"quantity": "energy of the highest saddle, from the reactants apart", "eV": {"r²SCAN+rVV10": 0.94, "HSE06-D3(BJ)": 0.96, "optB88-vdW": 0.86, "rev-vdW-DF2": 0.91, "ωB97M-V on a cluster": 1.02}, "agreement": "The slab's 4 methods with dispersion agree on the sign, and span 0.10 eV, or 11% of r²SCAN+rVV10's value."}, {"quantity": "reaction energy with all the products on the surface, from the reactants apart", "eV": {"r²SCAN+rVV10": -0.03, "HSE06-D3(BJ)": -0.09, "optB88-vdW": -0.03, "rev-vdW-DF2": 0.05, "ωB97M-V on a cluster": -0.13}, "agreement": "The slab's 4 methods with dispersion disagree on the sign, and span 0.14 eV."}, {"quantity": "reaction energy with the by-product in the gas, from the reactants apart", "eV": {"r²SCAN+rVV10": 1.72, "HSE06-D3(BJ)": 1.59, "optB88-vdW": 1.75, "rev-vdW-DF2": 1.76, "ωB97M-V on a cluster": 1.65}, "agreement": "The slab's 4 methods with dispersion agree on the sign, and span 0.17 eV, or 10% of r²SCAN+rVV10's value."}, {"quantity": "desorption energy of the by-product, which includes the surface's relaxation afterwards, with no barrier searched for", "eV": {"r²SCAN+rVV10": 1.75, "HSE06-D3(BJ)": 1.68, "optB88-vdW": 1.79, "rev-vdW-DF2": 1.71, "ωB97M-V on a cluster": 1.78}, "agreement": "The slab's 4 methods with dispersion agree on the sign, and span 0.11 eV, or 6% of r²SCAN+rVV10's value."}], "notes": ["Where two minima follow each other on the path, the saddle between them wasn't located. They can differ in conformation or in bonding."], "states": [{"state": "the path's start", "is": "a minimum", "energy_eV": 0.73, "lengths_Å": {"H100–C87": 2.86, "Ru80–H99": 2.52, "H99–H100": 0.75, "Ru80–C81": 2.3, "Ru80–C82": 2.24, "Ru80–C84": 2.21, "Ru80–C85": 2.24, "Ru80–C87": 2.3}, "bonded_neighbours_Å": {"Ru80": "H79 1.59, C84 2.21, C82 2.24, C85 2.24, C81 2.30, C87 2.30, Si49 2.37, Si56 2.37, Si48 2.58", "C81": "H89 1.08, H88 1.09, C82 1.41, Ru80 2.30", "C82": "C81 1.41, C84 1.43, C83 1.51, Ru80 2.24", "C84": "H93 1.09, C82 1.43, C85 1.43, Ru80 2.21", "C85": "C87 1.41, C84 1.43, C86 1.51, Ru80 2.24", "C87": "H97 1.08, H98 1.09, C85 1.41, Ru80 2.30", "H99": "H100 0.75", "H100": "H99 0.75"}, "loewdin_charges_e": {"Ru80": 0.52, "C81": -0.44, "C82": 0.06, "C84": -0.17, "C85": 0.06, "C87": -0.44, "H99": 0.02, "H100": -0.02, "mean of all atoms": 0.04}, "gap_eV": {"r²SCAN+rVV10": 1.01, "HSE06-D3(BJ)": 1.48}, "dipole_e_Å": 0.45}, {"state": "saddle 1", "is": "a saddle", "energy_eV": 0.94, "lengths_Å": {"H100–C87": 2.54, "Ru80–H99": 2.31, "H99–H100": 0.76, "Ru80–C81": 2.35, "Ru80–C82": 2.24, "Ru80–C84": 2.16, "Ru80–C85": 2.24, "Ru80–C87": 2.35}, "angles_deg": {"H99–H100–C87": 115, "Ru80–C87–H100": 57, "H100–H99–Ru80": 83, "C81–Ru80–H99": 65, "C82–Ru80–H99": 101, "C84–Ru80–H99": 124, "C85–Ru80–H99": 112, "C87–Ru80–H99": 78}, "imaginary_wavenumber_per_cm": 114, "bonded_neighbours_Å": {"Ru80": "H79 1.58, C84 2.16, C82 2.24, C85 2.24, C81 2.35, C87 2.35, Si49 2.43, Si56 2.43, Si48 2.94", "C81": "H89 1.08, H88 1.08, C82 1.40, Ru80 2.35", "C82": "C81 1.40, C84 1.43, C83 1.51, Ru80 2.24", "C84": "H93 1.09, C82 1.43, C85 1.43, Ru80 2.16", "C85": "C87 1.40, C84 1.43, C86 1.51, Ru80 2.24", "C87": "H97 1.08, H98 1.08, C85 1.40, Ru80 2.35", "H99": "H100 0.76", "H100": "H99 0.76"}, "loewdin_charges_e": {"Ru80": 0.54, "C81": -0.42, "C82": 0.07, "C84": -0.16, "C85": 0.07, "C87": -0.42, "H99": 0.03, "H100": 0.03, "mean of all atoms": 0.04}, "gap_eV": {"r²SCAN+rVV10": 1.06, "HSE06-D3(BJ)": 1.56}, "dipole_e_Å": 0.58}, {"state": "intermediate 1", "is": "a minimum", "energy_eV": 0.52, "lengths_Å": {"H100–C87": 2.63, "Ru80–H99": 1.73, "H99–H100": 0.89, "Ru80–C81": 2.25, "Ru80–C82": 2.22, "Ru80–C84": 2.19, "Ru80–C85": 2.22, "Ru80–C87": 2.26}, "other_bonds_since_the_reactants": "Ru80–H100 formed, and Si48–Ru80 parted"}, {"state": "intermediate 2", "is": "a minimum", "energy_eV": 0.16, "lengths_Å": {"H100–C87": 2.63, "Ru80–H99": 1.69, "H99–H100": 0.94, "Ru80–C81": 2.12, "Ru80–C82": 2.17, "Ru80–C84": 2.21, "Ru80–C85": 2.24, "Ru80–C87": 2.29}, "bonded_neighbours_Å": {"Ru80": "H100 1.67, H99 1.69, H79 1.98, C81 2.12, C82 2.17, C84 2.21, C85 2.24, C87 2.29, Si49 2.45", "C81": "H89 1.08, H88 1.09, C82 1.43, Ru80 2.12", "C82": "C84 1.43, C81 1.43, C83 1.50, Ru80 2.17", "C84": "H93 1.09, C82 1.43, C85 1.43, Ru80 2.21", "C85": "C87 1.40, C84 1.43, C86 1.50, Ru80 2.24", "C87": "H97 1.08, H98 1.08, C85 1.40, Ru80 2.29", "H99": "H100 0.94, Ru80 1.69", "H100": "H99 0.94, Ru80 1.67"}, "loewdin_charges_e": {"Ru80": 0.53, "C81": -0.39, "C82": 0.09, "C84": -0.21, "C85": 0.07, "C87": -0.44, "H99": 0.03, "H100": 0.06, "mean of all atoms": 0.04}, "gap_eV": {"r²SCAN+rVV10": 1.64, "HSE06-D3(BJ)": 2.08}, "dipole_e_Å": 0.54, "other_bonds_since_the_reactants": "Si56–H79 and Ru80–H100 formed, and Si48–Ru80, Si56–Ru80 and H79–Ru80 parted"}, {"state": "saddle 2", "is": "a saddle", "energy_eV": 0.22, "lengths_Å": {"H100–C87": 2.58, "Ru80–H99": 1.61, "H99–H100": 1.33, "Ru80–C81": 2.11, "Ru80–C82": 2.18, "Ru80–C84": 2.26, "Ru80–C85": 2.29, "Ru80–C87": 2.28}, "angles_deg": {"H99–H100–C87": 127, "Ru80–C87–H100": 38, "H100–H99–Ru80": 65, "C81–Ru80–H99": 91, "C82–Ru80–H99": 117, "C84–Ru80–H99": 154, "C85–Ru80–H99": 166, "C87–Ru80–H99": 130}, "imaginary_wavenumber_per_cm": 322, "bonded_neighbours_Å": {"Ru80": "H100 1.60, H99 1.61, H79 1.99, C81 2.11, C82 2.18, C84 2.26, C87 2.28, C85 2.29, Si49 2.44", "C81": "H89 1.08, H88 1.09, C82 1.43, Ru80 2.11", "C82": "C84 1.43, C81 1.43, C83 1.50, Ru80 2.18", "C84": "H93 1.09, C85 1.43, C82 1.43, Ru80 2.26", "C85": "C87 1.41, C84 1.43, C86 1.50, Ru80 2.29", "C87": "H97 1.08, H98 1.08, C85 1.41, Ru80 2.28", "H99": "Ru80 1.61", "H100": "Ru80 1.60"}, "loewdin_charges_e": {"Ru80": 0.54, "C81": -0.39, "C82": 0.09, "C84": -0.21, "C85": 0.07, "C87": -0.44, "H99": -0.01, "H100": -0.04, "mean of all atoms": 0.04}, "gap_eV": {"r²SCAN+rVV10": 1.64, "HSE06-D3(BJ)": 2.08}, "dipole_e_Å": 0.52, "other_bonds_since_the_reactants": "Si56–H79 formed, and Si48–Ru80, Si56–Ru80 and H79–Ru80 parted"}, {"state": "intermediate 3", "is": "a minimum", "energy_eV": 0.21, "lengths_Å": {"H100–C87": 2.57, "Ru80–H99": 1.61, "H99–H100": 1.64, "Ru80–C81": 2.11, "Ru80–C82": 2.17, "Ru80–C84": 2.27, "Ru80–C85": 2.3, "Ru80–C87": 2.25}, "other_bonds_since_the_reactants": "Si56–H79 and Ru80–H100 formed, and Si48–Ru80, Si56–Ru80 and H79–Ru80 parted"}, {"state": "saddle 3", "is": "a saddle", "energy_eV": 0.4, "lengths_Å": {"H100–C87": 1.72, "Ru80–H99": 1.62, "H99–H100": 1.8, "Ru80–C81": 2.12, "Ru80–C82": 2.18, "Ru80–C84": 2.25, "Ru80–C85": 2.23, "Ru80–C87": 2.27}, "angles_deg": {"H99–H100–C87": 142, "Ru80–C87–H100": 45, "H100–H99–Ru80": 56, "C81–Ru80–H99": 92, "C82–Ru80–H99": 124, "C84–Ru80–H99": 161, "C85–Ru80–H99": 154, "C87–Ru80–H99": 117}, "imaginary_wavenumber_per_cm": 688, "bonded_neighbours_Å": {"Ru80": "H100 1.61, H99 1.62, H79 1.97, C81 2.12, C82 2.18, C85 2.23, C84 2.25, C87 2.27, Si49 2.44", "C81": "H89 1.08, H88 1.09, C82 1.43, Ru80 2.12", "C82": "C84 1.43, C81 1.43, C83 1.50, Ru80 2.18", "C84": "H93 1.09, C85 1.42, C82 1.43, Ru80 2.25", "C85": "C84 1.42, C87 1.43, C86 1.50, Ru80 2.23", "C87": "H97 1.08, H98 1.09, C85 1.43, Ru80 2.27", "H99": "Ru80 1.62", "H100": "Ru80 1.61"}, "loewdin_charges_e": {"Ru80": 0.52, "C81": -0.39, "C82": 0.08, "C84": -0.2, "C85": 0.06, "C87": -0.38, "H99": -0.1, "H100": 0.04, "mean of all atoms": 0.04}, "gap_eV": {"r²SCAN+rVV10": 1.65, "HSE06-D3(BJ)": 2.08}, "dipole_e_Å": 0.67, "other_bonds_since_the_reactants": "Si56–H79 formed, and Si48–Ru80, Si56–Ru80 and H79–Ru80 parted"}, {"state": "the path's end", "is": "a minimum", "energy_eV": -0.03, "lengths_Å": {"H100–C87": 1.14, "Ru80–H99": 1.62, "H99–H100": 2.53, "Ru80–C81": 2.1, "Ru80–C82": 2.15, "Ru80–C84": 2.25, "Ru80–C85": 2.23, "Ru80–C87": 2.5}, "bonded_neighbours_Å": {"Ru80": "H99 1.62, H79 1.98, C81 2.10, C82 2.15, C85 2.23, C84 2.25, C87 2.50, Si49 2.36", "C81": "H89 1.08, H88 1.09, C82 1.43, Ru80 2.10", "C82": "C81 1.43, C84 1.43, C83 1.50, Ru80 2.15", "C84": "H93 1.09, C85 1.40, C82 1.43, Ru80 2.25", "C85": "C84 1.40, C87 1.50, C86 1.50, Ru80 2.23", "C87": "H98 1.09, H97 1.09, H100 1.14, C85 1.50, Ru80 2.50", "H99": "Ru80 1.62", "H100": "C87 1.14"}, "loewdin_charges_e": {"Ru80": 0.46, "C81": -0.39, "C82": 0.07, "C84": -0.19, "C85": 0.03, "C87": -0.44, "H99": -0.16, "H100": 0.17, "mean of all atoms": 0.04}, "gap_eV": {"r²SCAN+rVV10": 1.6, "HSE06-D3(BJ)": 2.05}, "dipole_e_Å": 0.72, "other_bonds_since_the_reactants": "Si56–H79 formed, and Si48–Ru80, Si56–Ru80 and H79–Ru80 parted"}, {"state": "the surface after the step", "is": "a minimum", "lengths_Å": {"Ru80–H99": 1.56}, "bonded_neighbours_Å": {"Ru80": "H99 1.56, H79 1.76, Si56 2.20, Si48 2.35, Si49 2.41", "H99": "Ru80 1.56"}, "loewdin_charges_e": {"Ru80": 0.17, "H99": -0.03, "mean of all atoms": 0.04}, "gap_eV": {"r²SCAN+rVV10": 0.98, "HSE06-D3(BJ)": 1.44}, "band_edges_from_the_vacuum_eV": {"r²SCAN+rVV10": {"highest_filled": -4.88, "lowest_empty": -3.9}, "HSE06-D3(BJ)": {"highest_filled": -5.07, "lowest_empty": -3.63}}, "dipole_e_Å": 0.14, "other_bonds_since_the_reactants": "Si56–H79 formed"}, {"state": "the leaving gas", "is": "a molecule of C₇H₁₂", "lengths_Å": {"H100–C87": 1.1}, "bonded_neighbours_Å": {"C81": "H89 1.08, H88 1.08, C82 1.34", "C82": "C81 1.34, C84 1.46, C83 1.50", "C84": "H93 1.09, C85 1.34, C82 1.46", "C85": "C84 1.34, C87 1.50, C86 1.50", "C87": "H97 1.09, H98 1.09, H100 1.10, C85 1.50", "H100": "C87 1.10"}, "loewdin_charges_e": {"C81": -0.35, "C82": 0.08, "C84": -0.17, "C85": 0.1, "C87": -0.46, "H100": 0.2, "mean of all atoms": 0.04}, "homo_lumo_gap_eV": {"r²SCAN+rVV10": 4.32, "HSE06-D3(BJ)": 5.12}}], "vibrations_at_its_top": {"method": "r²SCAN+rVV10, harmonic, with imaginary wavenumbers written as negative", "moving_atoms": "C7H14RuSi", "zero_point_energy_less_the_reactants_eV": 0.07, "wavenumbers_per_cm": [4110, 3264, 3242, 3137, 3134, 3132, 3113, 3113, 3084, 3084, 3014, 3013, 2097, 1547, 1526, 1496, 1485, 1478, 1475, 1461, 1422, 1401, 1395, 1392, 1289, 1228, 1079, 1050, 1048, 1026, 998, 997, 953, 898, 886, 868, 863, 781, 710, 699, 599, 568, 552, 529, 520, 454, 447, 419, 389, 378, 366, 341, 329, 311, 262, 248, 222, 221, 214, 204, 180, 169, 125, 105, 51, 47, 46, -91, -159]}, "positions_Å": {"saddle 1": "Ru80 1.37 4.06 16.49; C81 1.50 6.07 17.71; C82 2.23 5.04 18.32; C83 3.71 5.20 18.53; C84 1.68 3.75 18.60; C85 0.39 3.21 18.31; C86 0.22 1.73 18.53; C87 -0.64 3.94 17.71; H88 2.06 6.93 17.35; H89 0.46 6.25 17.92; H90 4.12 5.96 17.86; H91 3.89 5.54 19.56; H92 4.25 4.27 18.38; H93 2.40 3.02 18.97; H94 -0.54 1.32 17.86; H95 -0.12 1.55 19.56; H96 1.15 1.18 18.37; H97 -0.81 4.98 17.92; H98 -1.50 3.39 17.34; H99 0.16 5.82 15.60; H100 -0.39 5.30 15.58", "the surface after the step": "Si48 1.50 4.16 13.67; Si49 3.24 4.97 14.96; Si56 0.60 2.09 14.98; H79 0.23 2.66 16.58; Ru80 1.37 3.87 16.00; H99 0.12 4.77 15.74"}, "notes_on_the_results": {"doubts": ["The path's start lies 0.73 eV above the reactants apart. No path up to it was converged, so a higher saddle may lie there.", "By intermediate 3, Si56–H79 formed too. The energies include that."]}}], "rates": {"about": "Rates are by transition-state theory, from each named method's energies on r²SCAN+rVV10's structures, with a value for each temperature. The spread is the range of the methods' logarithms. rev-vdW-DF2 and optB88-vdW are close kin, so their agreement shows little. Gases are ideal, with their translation, rigid rotation, symmetry number and spin. Calculated vibrations are r²SCAN+rVV10's harmonic ones, of the whole molecule and of the surface's light atoms that it engages. A small imaginary one counts as real, and any under 50 cm⁻¹ is raised to that. Every site is taken to cover 0.2 nm², to match the calculated one, to ignore its neighbours and to trap each molecule that strikes it while it's empty. Desorption follows from that by detailed balance. “At once” marks a constant over kT/h, about 10¹³ s⁻¹, where this theory fails and no spread is given. A reaction's rate is how fast an unreacted site is converted for good, if that were its only reaction. A product can fall back until its by-product leaves, or until a further step uses it up, which is assumed to take a second. Only the time that a site spends unreacted is counted, so a rate can exceed that step's. The rate includes the wait for a molecule, so it can't exceed the collisions, and methods that all reach that limit may still differ on the barrier. Tunnelling, other conformers and a weakly bound molecule's free gliding are left out, so the spread isn't the whole error. These are single steps on an ideal face, and not rates of growth.", "celsius": [150, 250, 350, 450], "gas_pressure_Pa": 10, "log10_collisions_with_a_site_per_second": [5.3, 5.2, 5.2, 5.1], "the_whole_molecule": {"vibrations": "calculated", "entropy_of_adsorption_J_per_mol_K_at_250_C_and_1_bar": -125, "desorption": {"log10_rate_constant_per_second": {"r²SCAN+rVV10": ["at once", "at once", "at once", "at once"], "rev-vdW-DF2": ["at once", "at once", "at once", "at once"], "optB88-vdW": ["at once", "at once", "at once", "at once"], "HSE06-D3(BJ)": ["at once", "at once", "at once", "at once"]}}, "log10_share_of_sites_taken_if_it_did_not_react": {"r²SCAN+rVV10": [-9.9, -10.0, -10.1, -10.2], "rev-vdW-DF2": [-10.7, -10.6, -10.6, -10.6], "optB88-vdW": [-10.2, -10.2, -10.3, -10.3], "HSE06-D3(BJ)": [-9.2, -9.5, -9.6, -9.8], "spread": [1.5, 1.1, 1.0, 0.8]}}, "reactions": [{"equation": "RuH(dmpd)* + H₂ → RuH₂* + Hdmpd", "note": "By r²SCAN+rVV10 at 150 °C its product mostly falls back, so its rate rests on the assumed further step, and would be higher if that is quicker.", "vibrations": "calculated", "over_its_transition_state_from_the_bound_molecule": {"log10_prefactor_per_second_at_250_C": 14.8, "arrhenius_activation_energy_eV_at_250_C": {"r²SCAN+rVV10": 1.06, "rev-vdW-DF2": 0.97, "optB88-vdW": 0.97, "HSE06-D3(BJ)": 1.15}, "log10_rate_constant_per_second": {"r²SCAN+rVV10": [2.2, 4.6, 6.2, 7.4], "rev-vdW-DF2": [3.2, 5.4, 6.9, 8.0], "optB88-vdW": [3.3, 5.5, 7.0, 8.1], "HSE06-D3(BJ)": [1.1, 3.7, 5.5, 6.8], "spread": [2.2, 1.8, 1.5, 1.3]}}, "log10_reverse_rate_constant_per_second": {"r²SCAN+rVV10": [4.0, 6.1, 7.6, 8.6], "rev-vdW-DF2": [5.2, 7.1, 8.4, 9.4], "optB88-vdW": [4.8, 6.8, 8.1, 9.1], "HSE06-D3(BJ)": [3.0, 5.3, 6.9, 8.0], "spread": [2.2, 1.8, 1.5, 1.4]}, "desorption_of_its_by_product": {"log10_prefactor_per_second_at_250_C": 19.8, "arrhenius_activation_energy_eV_at_250_C": {"r²SCAN+rVV10": 1.66, "rev-vdW-DF2": 1.62, "optB88-vdW": 1.7, "HSE06-D3(BJ)": 1.58}, "log10_rate_constant_per_second": {"r²SCAN+rVV10": [0.0, 3.8, 6.4, 8.2], "rev-vdW-DF2": [0.5, 4.2, 6.7, 8.5], "optB88-vdW": [-0.4, 3.5, 6.1, 7.9], "HSE06-D3(BJ)": [0.9, 4.5, 7.0, 8.7], "spread": [1.3, 1.0, 0.9, 0.8]}}, "log10_rate_of_first_reaching_its_product_per_site_per_second": {"r²SCAN+rVV10": [-7.7, -5.4, -3.9, -2.7], "rev-vdW-DF2": [-7.5, -5.2, -3.7, -2.6], "optB88-vdW": [-6.9, -4.7, -3.3, -2.2], "HSE06-D3(BJ)": [-8.1, -5.7, -4.1, -2.9], "spread": [1.2, 1.0, 0.8, 0.7]}, "log10_rate_per_site_per_second": {"r²SCAN+rVV10": [-11.4, -7.8, -5.1, -3.3], "rev-vdW-DF2": [-12.0, -8.1, -5.4, -3.5], "optB88-vdW": [-11.6, -8.1, -5.4, -3.4], "HSE06-D3(BJ)": [-10.1, -6.5, -4.4, -3.0], "spread": [1.9, 1.6, 1.0, 0.5]}}]}, "notes_on_the_results": {"doubts": ["The face has rearranged under the bound molecule, in that 2 of its Ru–C bonds parted. The binding includes that, and no barrier to it was searched for."]}, "run_times": ["r²SCAN+rVV10 relaxation, with the learned potential PET-MAD choosing the steps, 7 runs (81 to 100 atoms): 64 to 470 s each on 16 vCPUs (AMD EPYC, Intel Xeon).", "r²SCAN+rVV10 single point, with a search for lower electronic states, 18 runs (81 to 100 atoms): 111 to 512 s each on 16 vCPUs (AMD EPYC, Intel Xeon).", "r²SCAN+rVV10 relaxation of a molecule in the DFT code, with the learned potential PET-MAD choosing the steps, 3 runs (2 to 19 atoms): 15 to 41 s each on 8 vCPUs (AMD EPYC).", "r²SCAN+rVV10 single point of a molecule in the DFT code, with a search for lower electronic states, 3 runs (2 to 19 atoms): 15 to 56 s each on 8 vCPUs (AMD EPYC).", "search for the step's paths with the learned potential PET-MAD and D3(BJ) (100 atoms): 2,786 s on 16 vCPUs (Intel Xeon).", "first guesses at the step's saddles with the learned potential PET-MAD and D3(BJ) (100 atoms): 366 s on 16 vCPUs (Intel Xeon).", "searches for saddles and their ends with a learned potential, and not DFT, 3 runs (100 atoms): 8 to 564 s each on one shared H100.", "turning groups about their bonds, with no energies: 3 s on 4 vCPUs (AMD EPYC).", "checks of the proposed structures with the learned potential PET-MAD and D3(BJ) (100 atoms): 340 s on 8 vCPUs (AMD EPYC).", "r²SCAN+rVV10 search for saddles and their ends in the DFT code, with the learned potential PET-MAD choosing the steps (100 atoms): 1,083 s on 32 vCPUs (Intel Xeon).", "r²SCAN+rVV10 search for saddles and their ends in the DFT code, with the learned potential PET-MAD choosing the steps, 3 runs (100 atoms): 1,821 to 4,933 s each on 16 vCPUs (Intel Xeon).", "anneals by molecular dynamics, and relaxations with a learned potential, and not DFT, 2 runs (81 atoms): 39 to 63 s each on one shared H100.", "rev-vdW-DF2 single point of a molecule in the DFT code, with a search for lower electronic states, 3 runs (2 to 19 atoms): 9 to 93 s each on 8 vCPUs (AMD EPYC, Intel Xeon).", "optB88-vdW single point of a molecule in the DFT code, with a search for lower electronic states, 3 runs (2 to 19 atoms): 10 to 92 s each on 8 vCPUs (AMD EPYC, Intel Xeon).", "HSE06-D3(BJ) single point of a molecule in the DFT code, with a search for lower electronic states, 2 runs (2 to 19 atoms): 16 to 173 s each on 8 vCPUs (Intel Xeon).", "HSE06-D3(BJ) single point of a molecule in the DFT code, with a search for lower electronic states (19 atoms): 151 s on 16 vCPUs (Intel Xeon).", "rev-vdW-DF2 single point, with a search for lower electronic states (98 atoms): 50 s on 16 vCPUs (AMD EPYC).", "optB88-vdW single point, with a search for lower electronic states (98 atoms): 42 s on 16 vCPUs (AMD EPYC).", "HSE06-D3(BJ) single point, with a search for lower electronic states (98 atoms): 338 s on 16 vCPUs (AMD EPYC).", "rev-vdW-DF2 single points on 4 structures in the DFT code, with a search for lower electronic states (100 atoms): 1,791 s on 16 vCPUs (Intel Xeon).", "optB88-vdW single points on 4 structures in the DFT code, with a search for lower electronic states (100 atoms): 656 s on 16 vCPUs (Intel Xeon).", "HSE06-D3(BJ) single points on 4 structures in the DFT code, with a search for lower electronic states (100 atoms): 3,607 s on 16 vCPUs (Intel Xeon).", "rev-vdW-DF2 single points on 7 structures in the DFT code, with a search for lower electronic states (100 atoms): 1,530 s on 16 vCPUs (Intel Xeon).", "optB88-vdW single points on 7 structures in the DFT code, with a search for lower electronic states (100 atoms): 344 s on 16 vCPUs (AMD EPYC).", "HSE06-D3(BJ) single points on 7 structures in the DFT code, with a search for lower electronic states (100 atoms): 8,213 s on 16 vCPUs (Intel Xeon).", "r²SCAN+rVV10 force constants by finite differences in the DFT code, 10 runs (81 to 100 atoms): 200 to 2,389 s each on 16 vCPUs (AMD EPYC, Intel Xeon).", "r²SCAN+rVV10 force constants by finite differences in the DFT code, 2 runs (2 to 19 atoms): 29 to 1,175 s each on 8 vCPUs (AMD EPYC, Intel Xeon).", "single points of a molecule or a capped cluster in HSE06-D3(BJ), ωB97M-V, r²SCAN+rVV10, in a triple-zeta basis, in the DFT code, 7 runs (43 to 45 atoms): 102 to 260 s each on 16 vCPUs (AMD EPYC, Intel Xeon).", "single points of a molecule or a capped cluster in HSE06-D3(BJ), ωB97M-V, r²SCAN+rVV10, in a triple-zeta basis, in the DFT code, 3 runs (2 to 26 atoms): 10 to 139 s each on 8 vCPUs (Intel Xeon)."]}